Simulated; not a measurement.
{"formula": "Ca3MgAl3Ge2", "space_group": "P-62m", "property": "electric field gradients and quadrupole couplings", "method": {"name": "r²SCAN", "program": "dft", "known_error": "In our tests on 74 crystals, 83 quadrupole couplings of various elements lay typically 10% from the measured ones, and within 25% four times in five, though small ones can be far off."}, "notes": ["The gradients are for atoms at rest. Vzz is the tensor's principal value of largest size. A coupling is the size of eQVzz/h, for the isotope's tabulated quadrupole moment Q (Stone, IAEA, INDC(NDS)-0833, 2021)."], "caution": "Some of these results are doubtful; see the notes after them.", "structure": {"cell": {"a": 7.106, "c": 4.543}, "sites": [["Ca", "3f", 0.4332, 0, 0], ["Mg", "1a", 0, 0, 0], ["Al", "3g", 0.7523, 0, 0.5], ["Ge", "2d", "1/3", "2/3", 0.5]], "relaxed_in": "r²SCAN", "starting_structure": "a calculated one from the Alexandria database"}, "values": {"sites": {"Ca": {"Vzz_1e21_V_per_m2": 1.31, "asymmetry": 0.04, "isotope": "43Ca", "quadrupole_coupling_size_MHz": 1.3, "highest_NQR_line_MHz": 0.278}, "Mg": {"Vzz_1e21_V_per_m2": -0.49, "asymmetry": 0.0, "isotope": "25Mg", "quadrupole_coupling_size_MHz": 2.37, "highest_NQR_line_MHz": 0.71}, "Al": {"Vzz_1e21_V_per_m2": -1.12, "asymmetry": 0.31, "Vzz_axis": "along c", "isotope": "27Al", "quadrupole_coupling_size_MHz": 3.97, "highest_NQR_line_MHz": 1.17}, "Ge": {"Vzz_1e21_V_per_m2": -11.1, "asymmetry": 0.0, "isotope": "73Ge", "quadrupole_coupling_size_MHz": 52.5, "highest_NQR_line_MHz": 8.74}}}, "ground_state": {"method": "r²SCAN", "program": "dft", "energy_above_hull_meV_per_atom": 90, "magnetic_order": "none"}, "notes_on_the_results": {"notes": ["By Löwdin's projections, Al's p orbital along the axis of Vzz holds 1.00 electrons, and the two across it 0.72 each on average. These counts move charge from anions to cations, so they compare only between sites with like neighbours, and to about 0.03 electron. In our tests such counts followed large changes of a gradient, but not always those of about 10%.", "At Ca, Mg and Ge, a coarser mesh of k-points may change the gradient by up to a quarter, or by 0.04 × 10²¹ V/m² where it is small."]}, "run_times": {"this_property": ["r²SCAN single point with electric field gradients (9 atoms, 2,592 k-points): 9 s on 16 vCPUs (AMD EPYC).", "r²SCAN single point with electric field gradients (9 atoms, 1,134 k-points): 29 s on 4 vCPUs (AMD EPYC).", "r²SCAN single point (9 atoms, 539 k-points): 21 s on 4 vCPUs (AMD EPYC).", "Together these used 5.7 vCPU-minutes."]}}